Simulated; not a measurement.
{"formula": "Ca4Ti4O11", "space_group": "P1", "property": "altermagnetism and spin splitting", "method": {"name": "r²SCAN+U (U = 1.4 eV on Ti)", "program": "dft", "known_error": "Its classing of a given order agreed with a second analysis for all 137 antiferromagnets in our tests, so it is as sure as the calculated order and structure."}, "notes": ["These values belong to the calculated collinear order, which may well not be the real one, and another order would have others.", "The remaining notes are on the crystal's structure and ground state.", "r²SCAN+U can choose the wrong magnetic order, or give one to a crystal that really has none.", "A U can give moments to a compound with one d electron that really has none, as it does the metal SrVO₃, and VO₂, whose ions really pair."], "values": {"is_altermagnet": false, "largest_spin_moment_within_a_sphere_μB": 0.69}, "structure": {"cell": {"a": 5.392, "b": 5.497, "c": 7.632, "alpha": 90.22, "beta": 89.75, "gamma": 89.52}, "sites": [["Ca", "1a", 0, 0, 0], ["Ca", "1a", 0.0035, 0.0814, 0.4978], ["Ca", "1a", 0.5033, 0.595, 0.5011], ["Ca", "1a", 0.5252, 0.4962, 0.0164], ["Ti", "1a", 0.0119, 0.541, 0.2529], ["Ti", "1a", 0.504, 0.0456, 0.2566], ["Ti", "1a", 0.5132, 0.0259, 0.7626], ["Ti", "1a", 1.0031, 0.5452, 0.7554], ["O", "1a", 0.0932, 0.5562, 1.0037], ["O", "1a", 0.2081, 0.8579, 0.7125], ["O", "1a", 0.2215, 0.8345, 0.2923], ["O", "1a", 0.3054, 0.339, 0.2978], ["O", "1a", 0.4206, 0.0747, 1.0061], ["O", "1a", 0.5761, 0.0313, 0.5051], ["O", "1a", 0.6934, 0.7453, 0.7983], ["O", "1a", 0.7223, 0.7579, 0.217], ["O", "1a", 0.7779, 0.25, 0.7957], ["O", "1a", 0.8022, 0.2547, 0.2135], ["O", "1a", 0.9395, 0.5208, 0.5028]], "relaxed_in": "r²SCAN+U (U = 1.4 eV on Ti)", "starting_structure": "a calculated one from the Open Quantum Materials Database"}, "ground_state": {"method": "r²SCAN+U", "program": "dft", "energy_above_hull_meV_per_atom": 72, "magnetic_order": "antiferromagnetic"}, "notes_on_the_results": {"notes": ["In the calculated order, spins are parallel out to 5.39 Å, and opposed in all of the Ti4–Ti4 pairs at 5.50 Å and in none at 7.63 Å. An element's sites are numbered as they come in the structure. The real crystal's pattern can be another.", "It isn't an altermagnet, since a translation takes one spin's atoms to the other's, which makes the two spins' bands the same at every k-point. None of the orders that were searched is one."]}}